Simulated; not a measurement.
{"formula": "NaInO2", "space_group": "R-3m", "property": "relaxed structure and ground state", "method": {"name": "BEEF-vdW", "program": "VASP 6.6.1", "in_general": "The crystal is relaxed with density functional theory in VASP, a plane-wave PAW code, using BEEF-vdW, a nonlocal van der Waals functional that was trained on molecules, solids and surfaces, with spin. DFT starts from a learned potential's guess (PET-MAD or PET-OMat) where that lies near the starting structure, and from the starting structure too where the guess goes far. A few collinear magnetic orders are tried wherever a moment survives, and the relaxation keeps the starting symmetry unless such an order lowers it. All this is at 0 K, for perfectly ordered crystals, without zero-point energy, spin–orbit coupling or a Hubbard U. VASP gives the energies, forces and stresses, and our own optimiser moves the atoms and the cell, with the stress corrected for the finite cutoff."}, "structure": {"cell": {"a": 3.295, "c": 16.611}, "sites": [["Na", "3a", 0, 0, 0], ["In", "3b", 0, 0, 0.5], ["O", "6c", 0, 0, 0.2381]], "relaxed_in": "BEEF-vdW", "starting_structure": "a calculated one from the Materials Project", "before_relaxation": {"space_group": "R-3m", "cell": {"a": 3.246, "c": 16.278}, "sites": [["Na", "3a", 0, 0, 0], ["In", "3b", 0, 0, 0.5], ["O", "6c", 0, 0, 0.2384]]}}, "values": {"volume_Å3_per_atom": 13.02, "density_g_per_cm3": 5.42, "formation_energy_eV_per_atom": -1.662, "band_gap_eV": 1.99, "least_direct_gap_eV": 2.06, "magnetic_order": "none"}, "notes_on_the_results": {"notes": ["Relaxed NaInO₂: space group R-3m, 4 atoms in the primitive cell, 13.02 Å³ per atom, 5.42 g/cm³", "Neighbours: Na has 6 O at 2.47 Å [NaO₆ octahedron, angles 84 to 96°]. In has 6 O at 2.24 Å [InO₆ octahedron, angles 85 to 95°]. O has 3 In at 2.24 Å and 3 Na at 2.47 Å. The shortest Na–Na distance is 3.30 Å, In–In 3.30 Å and Na–In 3.36 Å.", "Formation energy: −1.662 eV per atom, from bcc Na (space group Im-3m), tetragonal In (space group I4/mmm) and O₂ molecules.", "Magnetism: no moments survive from a start with parallel spins.", "Band gap (BEEF-vdW): 1.99 eV, indirect, from the zone-boundary point k = (0, 0, 1.5) to Γ. The least direct gap is 2.06 eV, at Γ. Here k is in the reciprocal axes of the conventional cell."]}, "run_times": {"this_calculation": ["VASP, BEEF-vdW single point, 2 runs (4 atoms): 21 s (392 k-points) and 25 s (108 k-points, spin-polarised, light settings) on 16 vCPUs.", "The learned potential PET-OMat, finite-difference Hessian to precondition DFT's relaxation (4 atoms): 15 s on 4 vCPUs (Intel Xeon).", "VASP, BEEF-vdW relaxation (4 atoms, 108 k-points, 3 steps): 43 s on 16 vCPUs (AMD EPYC).", "VASP, BEEF-vdW single point with band energies (4 atoms, 196 k-points, bands at 169 k-points): 41 s on 16 vCPUs (Intel Xeon).", "Together these used 36 vCPU-minutes."]}}